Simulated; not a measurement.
{"formula": "Rb2USb3O12", "space_group": "R-3m", "property": "Mössbauer parameters", "of": {"nucleus": "121Sb"}, "method": {"name": "r²SCAN", "program": "dft", "known_error": "In our tests its isomer shifts missed 16 measured ones by 0.5 mm/s on average, and its quadrupole couplings missed 83 measured ones of various elements, three of them Sb's, by 10% in the median."}, "notes": ["The parameters are for atoms at rest. Velocities are for the γ ray of 37.13 keV. The coupling is eQVzz, for the ground level's tabulated quadrupole moment Q of −543 mb (Stone, IAEA, INDC(NDS)-0833, 2021).", "The hyperfine field rests on the calculated magnetic order, leaves out its orbital and dipolar parts, and isn't given as a value. At Sb in Pd₂MnSb it was 15% too large (Phys. Rev. C 13, OSTI 7362589).", "The isomer shift is against InSb, from the density at the nucleus by a straight line that is fitted to the measured shifts of 16 sites. In our tests that line put InSb itself at +0.47 mm/s, and not at zero. How well it ranks similar crystals hasn't been tested.", "Spin–orbit coupling is left out, which can move the gradients at and beside U and Sb. In our tests it moved some heavy elements' by next to nothing, and Bi's in Bi₂Se₃ by over half.", "The gradients are those of the magnetic state, whose order, uneven filling of the orbitals or slight distortion can give a site a gradient or an asymmetry that the structure's symmetry forbids.", "The remaining notes are on the crystal's structure and ground state.", "Without a U, r²SCAN can turn an insulating oxide or halide with moments into a metal.", "r²SCAN can give a metal moments that are too large, or that the real one lacks, and can choose the wrong order."], "caution": "The crystal's structure or ground state is in some doubt; see the notes after the results.", "structure": {"cell": {"a": 7.288, "c": 18.981}, "sites": [["Rb", "6c", 0, 0, 0.3904], ["U", "3a", 0, 0, 0], ["Sb", "9d", 0.5, 0, 0.5], ["O", "18h", 0.1312, 0.8688, 0.9357], ["O", "18h", 0.1322, 0.8678, 0.1869]], "relaxed_in": "r²SCAN", "starting_structure": "a calculated one from the Alexandria database"}, "values": {"sites": {"Sb": {"isomer_shift_mm_per_s": 8.74, "quadrupole_coupling_mm_per_s": -1.92, "Vzz_1e21_V_per_m2": 4.37, "asymmetry": 0.41, "Vzz_axis": "towards a neighbouring O", "contact_hyperfine_field_T": null}}}, "ground_state": {"method": "r²SCAN", "program": "dft", "energy_above_hull_meV_per_atom": 50, "magnetic_order": "ferromagnetic", "kind_of_order_is_decided_in_this_method": false}, "notes_on_the_results": {"notes": ["At Sb the calculation gives a contact hyperfine field of −4.5 T, counted as positive along the crystal's net spin moment.", "By Löwdin's projections, Sb's valence shell holds 0.95 s and 1.74 p electrons, of which the p orbital along the axis of Vzz holds 0.59 electrons, and the two across it 0.58 each on average. These counts move charge from anions to cations, so they compare only between sites with like neighbours, and to about 0.03 electron. In our tests an imbalance of under 0.2 electron followed the gradient poorly. In a few test crystals an s electron was worth about −19 mm/s of shift, and a p electron +1.", "The remaining notes are on the crystal's structure and ground state.", "The magnetic order is undecided, since the lowest states are too close to rank with confidence.", "The ground state's Fermi level lies about 0.2 eV below a gap of about 2.0 eV, with 1 hole between them for every 18 atoms.", "Spin–orbit coupling takes the ground state's density of states at the Fermi level from 0.36 to 0.44 per eV per atom."]}, "run_times": {"this_property": ["r²SCAN single point with electric field gradients, 2 runs (18 atoms, spin-polarised): 46 s (7×7×7 k-mesh) and 67 s (9×9×9 k-mesh) on 16 vCPUs (Intel Xeon).", "r²SCAN single point (18 atoms, 7×7×7 k-mesh, spin-polarised): 25 s on 16 vCPUs (AMD EPYC).", "Together these used 37 vCPU-minutes."]}}